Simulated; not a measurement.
{"material": "amorphous Nb₃₉Ti₃₆Ba₂₅ oxide", "family": "optical oxide films and glasses", "design": {"base": "Ti", "second": "Ba", "second_percent": 25, "third": "Nb", "third_percent": 39, "fourth": null, "fourth_percent": 0}, "nominal_atomic_percent": {"Ba": 8.49, "Nb": 13.24, "O": 66.04, "Ti": 12.22}, "method": "One cell of this glass, which learned potentials quenched from the melt and DFT then relaxed. One cell's values scatter about the glass's. Springs kept the hot anions from pairing. So fast a quench leaves more disorder than a real glass has, and the composition may really crystallise or unmix. VASP then calculated the cells in r²SCAN+rVV10 at one k-point, without spin. A cell counts as relaxed if no force is over 0.15 eV/Å. A learned potential proposes how the ions follow a strain or a field, and directions in which it slides are pinned. That can leave one cell's modulus a fifth too high. The moduli are Voigt's averages, an upper bound. Neighbours are counted within 1.32 times the cation's usual distance to its three nearest anions, and their means are over the cations. The mean bond length averages each kind of bond's median. The formation energy is from the elements' crystals and molecules, whose runs had their own cutoff and k-meshes, with no correction. The electrons' responses are plain r²SCAN's. The spectrum is of independent electrons on a finer mesh, with the empty bands raised by HSE06's shift. Tauc's line is fitted where α is 30,000 to 200,000 per cm, and no gap is given where it ends well below the cells' lowest transitions. The index is at 633 nm, from ε∞ in a finite field, with that spectrum's dispersion.", "check_against_measurements": {"summary": "Against measurements on dense films and bulk glasses of oxides and oxynitrides, this method's mean error, and its root-mean-square error in a change, were: density 1% low and 5% (45 cases); Young's modulus 18% low and 21% (29 cases); index 1% high and 3% (34 cases); dielectric constant κ 3% low and 37% (76 cases); Tauc gap 13% low and 23% (31 cases, and 1 with no value). Over amorphous materials of all sorts, they were 1% high and 2% for 50 bond lengths, and 1% high and 13% for 53 coordination numbers. No formation energy or thermal conductivity was compared.", "properties": {"density": {"bar": "met", "least_change_taken_as_resolved": "12%"}, "Young's modulus": {"bar": "missed, with an error in a change of 21% (23% among films), against a bar of 11% and 64% for predicting no change", "least_change_taken_as_resolved": "26%"}, "refractive index": {"bar": "missed, with an error in a change of 4.1% among films, against a bar of 3.5% and 19% for predicting no change", "least_change_taken_as_resolved": "7%"}, "dielectric constant κ": {"bar": "missed, with an error in a change of 37% (45% among films), against a bar of 15% and 90% for predicting no change", "least_change_taken_as_resolved": "57%"}, "Tauc gap": {"bar": "missed, with an error in a change of 23%, against a bar of 9% and 39% for predicting no change", "least_change_taken_as_resolved": "26%"}, "mean bond length": {"bar": "missed, with an error in a change of 2.7% among films, against a bar of 2% and 22% for predicting no change", "least_change_taken_as_resolved": "4%"}, "mean coordination number": {"bar": "missed, with an error in a change of 13% (15% among films), against a bar of 10% and 69% for predicting no change", "least_change_taken_as_resolved": "17%"}}}, "atoms_in_the_cell": {"Ba": 8, "Nb": 12, "O": 64, "Ti": 13}, "density_g_per_cm3": 4.63, "youngs_modulus_gpa": 79.68, "mean_coordination": 6.242, "mean_bond_length_angstrom": 2.218, "formation_energy_ev_per_atom": -3.196, "static_dielectric_constant": 21.157, "refractive_index": 2.121, "tauc_gap_ev": 4.099, "bulk_modulus_gpa": 72.242, "shear_modulus_gpa": 30.27, "electronic_dielectric_constant": 4.291, "hse06_gap_between_levels_at_gamma_ev": 4.143, "failures": [], "structure_from_the_learned_potential": {"cubic_cell_side_angstrom": 11.169, "positions_angstrom": {"Ba": [[7.095, 0.768, 1.233], [9.771, 2.529, 7.598], [0.865, 8.558, 4.168], [8.927, 6.578, 6.569], [8.35, 6.65, 1.871], [5.859, 9.514, 7.7], [1.581, 11.051, 7.942], [1.816, 4.528, 4.696]], "Nb": [[9.346, 10.619, 5.488], [8.827, 3.34, 4.248], [5.63, 3.746, 3.756], [3.169, 10.48, 0.87], [3.807, 7.684, 2.085], [4.725, 4.508, 0.168], [4.743, 2.121, 7.117], [5.749, 7.098, 4.6], [8.775, 8.922, 10.06], [0.423, 1.002, 2.902], [1.511, 7.02, 7.549], [10.746, 5.841, 9.895]], "O": [[1.411, 5.512, 9.036], [10.43, 0.099, 6.847], [10.986, 7.253, 8.527], [4.842, 11.118, 11.136], [1.442, 1.884, 4.33], [3.143, 5.95, 7.338], [6.879, 5.268, 8.298], [0.447, 4.161, 10.831], [0.863, 6.838, 0.155], [9.313, 4.795, 0.044], [7.143, 8.443, 11.049], [5.072, 0.329, 4.306], [9.987, 4.233, 5.317], [9.558, 4.972, 8.69], [5.643, 7.312, 2.544], [2.215, 8.68, 7.454], [3.665, 7.9, 4.071], [10.81, 10.933, 4.055], [4.295, 8.632, 0.325], [4.382, 9.729, 2.416], [7.572, 10.868, 6.243], [10.557, 8.326, 1.89], [6.483, 5.58, 10.975], [0.747, 2.299, 1.314], [8.583, 10.83, 10.556], [9.482, 7.207, 10.584], [6.185, 2.071, 6.082], [0.286, 1.373, 9.891], [4.837, 5.362, 4.484], [2.096, 8.884, 1.785], [6.852, 2.199, 3.418], [4.949, 0.894, 8.575], [5.368, 2.653, 11.07], [9.694, 8.854, 5.483], [5.614, 4.286, 2.025], [2.873, 4.036, 0.654], [8.266, 8.744, 8.361], [10.671, 9.575, 10.358], [2.417, 6.294, 2.483], [9.453, 1.89, 0.528], [3.29, 1.402, 6.274], [8.815, 4.143, 2.431], [10.191, 2.257, 3.046], [2.791, 10.439, 4.952], [1.481, 3.552, 7.147], [4.322, 4.869, 9.569], [7.81, 2.967, 9.5], [0.282, 4.746, 2.214], [2.08, 9.937, 10.704], [0.009, 10.927, 1.332], [5.205, 7.368, 9.124], [7.517, 6.951, 4.372], [5.737, 6.852, 6.556], [4.452, 3.937, 7.303], [2.427, 0.394, 2.565], [4.015, 2.76, 3.998], [2.864, 2.599, 9.321], [8.736, 1.735, 5.266], [5.709, 9.006, 5.169], [4.183, 6.314, 0.674], [7.998, 10.898, 3.711], [0.739, 6.637, 5.929], [2.781, 1.196, 0.178], [7.251, 4.297, 4.769]], "Ti": [[4.299, 1.472, 10.266], [7.914, 4.608, 9.799], [1.483, 2.533, 10.844], [5.569, 7.422, 10.854], [0.492, 8.724, 0.65], [6.924, 0.719, 4.705], [5.219, 5.807, 7.948], [10.301, 0.385, 11.013], [4.315, 9.744, 4.247], [1.555, 5.374, 1.158], [2.596, 4.253, 8.239], [3.108, 1.103, 4.298], [10.151, 3.51, 1.285]]}}, "structure_relaxed_by_dft": {"cubic_cell_side_angstrom": 11.145, "positions_angstrom": {"Ba": [[7.092, 0.785, 1.232], [9.865, 2.536, 7.568], [0.847, 8.536, 4.138], [8.904, 6.554, 6.56], [8.298, 6.67, 1.856], [5.804, 9.469, 7.651], [1.603, 11.006, 7.996], [1.826, 4.541, 4.676]], "Nb": [[9.35, 10.591, 5.501], [8.785, 3.312, 4.244], [5.608, 3.73, 3.784], [3.148, 10.458, 0.88], [3.779, 7.65, 2.08], [4.753, 4.502, 0.168], [4.718, 2.097, 7.131], [5.74, 7.092, 4.585], [8.732, 8.928, 10.013], [0.41, 0.997, 2.874], [1.555, 7.025, 7.537], [10.741, 5.857, 9.868]], "O": [[1.457, 5.534, 9.035], [10.429, 0.056, 6.877], [10.988, 7.246, 8.492], [4.834, 11.097, 0.027], [1.42, 1.896, 4.306], [3.172, 5.932, 7.3], [6.901, 5.28, 8.281], [0.44, 4.158, 10.787], [0.85, 6.822, 0.157], [9.279, 4.799, 0.045], [7.107, 8.451, 11.005], [5.029, 0.326, 4.259], [9.955, 4.212, 5.305], [9.569, 4.951, 8.663], [5.624, 7.301, 2.517], [2.314, 8.665, 7.485], [3.65, 7.874, 4.071], [10.765, 10.92, 4.043], [4.253, 8.611, 0.306], [4.354, 9.686, 2.404], [7.553, 10.8, 6.208], [10.488, 8.321, 1.859], [6.462, 5.578, 10.974], [0.745, 2.303, 1.305], [8.564, 10.836, 10.493], [9.451, 7.206, 10.522], [6.141, 1.996, 6.081], [0.299, 1.394, 9.843], [4.818, 5.359, 4.471], [2.072, 8.853, 1.77], [6.843, 2.192, 3.432], [4.919, 0.845, 8.574], [5.362, 2.647, 11.034], [9.684, 8.819, 5.467], [5.573, 4.258, 2.04], [2.86, 4.027, 0.634], [8.232, 8.735, 8.314], [10.642, 9.57, 10.315], [2.384, 6.281, 2.5], [9.439, 1.896, 0.521], [3.26, 1.373, 6.289], [8.765, 4.143, 2.436], [10.147, 2.254, 3.031], [2.746, 10.413, 4.954], [1.474, 3.567, 7.15], [4.328, 4.864, 9.547], [7.825, 2.958, 9.464], [0.273, 4.73, 2.201], [2.065, 9.924, 10.668], [0.013, 10.903, 1.309], [5.182, 7.351, 9.095], [7.507, 6.919, 4.349], [5.748, 6.858, 6.537], [4.489, 3.933, 7.289], [2.415, 0.379, 2.567], [3.988, 2.761, 4.051], [2.884, 2.594, 9.292], [8.733, 1.683, 5.24], [5.7, 8.998, 5.119], [4.139, 6.296, 0.665], [7.939, 10.824, 3.653], [0.777, 6.651, 5.92], [2.765, 1.194, 0.178], [7.215, 4.272, 4.809]], "Ti": [[4.288, 1.451, 10.256], [7.931, 4.598, 9.764], [1.499, 2.554, 10.823], [5.536, 7.424, 10.825], [0.472, 8.727, 0.635], [6.906, 0.66, 4.675], [5.231, 5.789, 7.922], [10.283, 0.406, 10.953], [4.268, 9.723, 4.236], [1.555, 5.363, 1.147], [2.618, 4.267, 8.224], [3.077, 1.104, 4.323], [10.115, 3.515, 1.296]]}}, "run_times": ["melt and quench on the learned potential PET-MAD-S 1.6 (with VASP's single points, to correct its pressure), 6 runs (97 to 103 atoms): 5,246 to 9,751 s each on 4 vCPUs (AMD EPYC, Intel Xeon).", "r²SCAN+rVV10 relaxation in VASP, 6 runs (97 to 103 atoms): 612 to 3,934 s each on 16 vCPUs (AMD EPYC, Intel Xeon).", "r²SCAN response to a field in VASP, 4 runs (97 to 103 atoms): 2,637 to 4,621 s each on 16 vCPUs (AMD EPYC).", "r²SCAN+rVV10 force constants in VASP, 4 runs (97 to 103 atoms): 1,378 to 1,878 s each on 16 vCPUs (AMD EPYC).", "r²SCAN+rVV10 elastic constants in VASP, 6 runs (97 to 103 atoms): 1,036 to 2,978 s each on 16 vCPUs (AMD EPYC, Intel Xeon).", "HSE06 levels in VASP, 4 runs (97 to 103 atoms): 359 to 623 s each on 16 vCPUs (AMD EPYC, Intel Xeon).", "r²SCAN optical spectrum in VASP, 4 runs (97 to 103 atoms): 1,091 to 2,087 s each on 16 vCPUs (AMD EPYC, Intel Xeon)."]}